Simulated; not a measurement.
{"material": "amorphous Sn₇₁Al₁₅In₁₄ oxide", "family": "amorphous oxide semiconductors", "design": {"base": "Sn", "second": "Al", "second_percent": 15, "third": "In", "third_percent": 14, "fourth": null, "fourth_percent": 0}, "nominal_atomic_percent": {"Al": 5.25, "In": 4.9, "O": 64.97, "Sn": 24.87}, "method": "One cell of this glass, which learned potentials quenched from the melt and DFT then relaxed. One cell's values scatter about the glass's. Springs kept the hot anions from pairing. So fast a quench leaves more disorder than a real glass has, and the composition may really crystallise or unmix. VASP then calculated the cells in r²SCAN+rVV10 at one k-point, without spin. A cell counts as relaxed if no force is over 0.15 eV/Å. A learned potential proposes how the ions follow a strain or a field, and directions in which it slides are pinned. That can leave one cell's modulus a fifth too high. The moduli are Voigt's averages, an upper bound. Neighbours are counted within 1.32 times the cation's usual distance to its three nearest anions, and their means are over the cations. The mean bond length averages each kind of bond's median. The formation energy is from the elements' crystals and molecules, whose runs had their own cutoff and k-meshes, with no correction. The electrons' responses are plain r²SCAN's. The spectrum is of independent electrons on a finer mesh, with the empty bands raised by HSE06's shift. Tauc's line is fitted where α is 30,000 to 200,000 per cm, and no gap is given where it ends well below the cells' lowest transitions. The index is at 633 nm, from ε∞ in a finite field, with that spectrum's dispersion.", "check_against_measurements": {"summary": "Against measurements on dense films and bulk glasses of oxides and oxynitrides, this method's mean error, and its root-mean-square error in a change, were: density 1% low and 5% (45 cases); Young's modulus 18% low and 21% (29 cases); index 1% high and 3% (34 cases); dielectric constant κ 3% low and 37% (76 cases); Tauc gap 13% low and 23% (31 cases, and 1 with no value). Over amorphous materials of all sorts, they were 1% high and 2% for 50 bond lengths, and 1% high and 13% for 53 coordination numbers. No formation energy or thermal conductivity was compared.", "properties": {"density": {"bar": "met", "least_change_taken_as_resolved": "12%"}, "Young's modulus": {"bar": "missed, with an error in a change of 21% (23% among films), against a bar of 11% and 64% for predicting no change", "least_change_taken_as_resolved": "26%"}, "refractive index": {"bar": "missed, with an error in a change of 4.1% among films, against a bar of 3.5% and 19% for predicting no change", "least_change_taken_as_resolved": "7%"}, "dielectric constant κ": {"bar": "missed, with an error in a change of 37% (45% among films), against a bar of 15% and 90% for predicting no change", "least_change_taken_as_resolved": "57%"}, "mean bond length": {"bar": "missed, with an error in a change of 2.7% among films, against a bar of 2% and 22% for predicting no change", "least_change_taken_as_resolved": "4%"}, "mean coordination number": {"bar": "missed, with an error in a change of 13% (15% among films), against a bar of 10% and 69% for predicting no change", "least_change_taken_as_resolved": "17%"}}}, "atoms_in_the_cell": {"Al": 5, "In": 5, "O": 65, "Sn": 25}, "density_g_per_cm3": 6.308, "youngs_modulus_gpa": 126.709, "mean_coordination": 5.771, "mean_bond_length_angstrom": 2.047, "formation_energy_ev_per_atom": -1.909, "bulk_modulus_gpa": 108.259, "shear_modulus_gpa": 48.55, "failures": [], "structure_from_the_learned_potential": {"cubic_cell_side_angstrom": 10.75, "positions_angstrom": {"Al": [[9.081, 10.135, 9.365], [10.378, 6.377, 5.459], [6.786, 10.667, 7.833], [8.367, 7.713, 1.139], [2.809, 3.428, 0.877]], "In": [[1.231, 5.608, 8.34], [8.144, 5.732, 8.783], [2.878, 6.516, 1.136], [2.874, 7.119, 4.594], [4.999, 9.347, 5.68]], "O": [[10.31, 0.595, 10.244], [6.966, 9.396, 6.492], [10.35, 9.105, 8.415], [4.941, 10.374, 7.614], [1.787, 6.866, 10.055], [1.175, 7.325, 5.883], [7.36, 6.378, 2.196], [4.189, 7.435, 6.232], [0.639, 9.114, 1.229], [5.55, 0.685, 2.426], [6.915, 1.362, 6.635], [6.812, 8.871, 1.327], [4.113, 2.553, 10.481], [0.523, 9.576, 4.264], [2.344, 9.511, 7.064], [1.766, 1.694, 4.452], [9.86, 3.464, 0.513], [0.321, 0.337, 6.298], [10.143, 2.533, 5.244], [9.584, 8.065, 5.799], [6.681, 9.191, 4.013], [3.252, 5.086, 8.013], [7.888, 0.802, 1.094], [2.357, 4.799, 4.516], [0.283, 5.018, 6.467], [7.932, 3.637, 8.223], [10.48, 6.235, 3.649], [1.899, 7.394, 2.729], [0.041, 1.171, 2.253], [7.613, 3.434, 5.333], [3.685, 0.134, 5.14], [6.431, 6.696, 4.569], [4.992, 7.199, 0.944], [1.607, 3.872, 9.491], [9.185, 8.841, 10.646], [6.047, 4.262, 2.9], [5.867, 5.1, 9.275], [5.075, 4.769, 5.831], [7.403, 6.813, 10.49], [8.591, 0.554, 8.091], [6.266, 1.154, 9.702], [8.658, 5.858, 5.467], [10.007, 6.77, 1.087], [9.075, 3.961, 2.901], [1.591, 4.689, 1.497], [6.898, 6.721, 7.448], [8.642, 0.941, 3.695], [7.284, 9.526, 9.16], [4.17, 6.154, 3.134], [1.639, 2.077, 0.333], [4.615, 2.469, 4.632], [1.849, 9.63, 9.942], [10.118, 6.361, 8.939], [3.994, 4.828, 0.664], [2.731, 1.022, 8.479], [4.571, 7.78, 8.894], [10.5, 2.729, 7.9], [3.098, 0.276, 1.66], [8.928, 8.692, 2.638], [4.155, 8.686, 3.807], [2.478, 2.778, 6.695], [3.458, 2.911, 2.46], [7.065, 3.673, 0.467], [4.609, 9.822, 10.483], [5.06, 2.855, 7.908]], "Sn": [[4.213, 4.294, 3.822], [5.85, 2.931, 6.078], [1.267, 0.157, 0.738], [4.915, 6.127, 7.562], [6.396, 3.1, 9.433], [0.391, 9.079, 6.562], [1.149, 3.544, 5.457], [9.003, 2.177, 1.883], [0.115, 2.488, 9.793], [7.637, 7.689, 5.819], [4.978, 0.847, 0.505], [5.989, 5.303, 0.875], [5.669, 7.703, 2.931], [0.216, 8.07, 10.136], [7.53, 10.32, 2.646], [6.032, 8.363, 10.19], [3.469, 9.645, 8.783], [3.687, 1.111, 3.394], [10.647, 0.754, 4.245], [7.57, 5.011, 4.003], [10.48, 5.038, 1.899], [3.214, 3.036, 8.595], [8.82, 2.248, 6.912], [0.083, 8.166, 2.88], [2.347, 0.759, 6.489]]}}, "structure_relaxed_by_dft": {"cubic_cell_side_angstrom": 10.748, "positions_angstrom": {"Al": [[9.073, 10.132, 9.369], [10.379, 6.372, 5.46], [6.773, 10.677, 7.853], [8.371, 7.698, 1.138], [2.818, 3.422, 0.882]], "In": [[1.239, 5.624, 8.335], [8.15, 5.729, 8.785], [2.885, 6.519, 1.127], [2.875, 7.123, 4.588], [4.999, 9.356, 5.676]], "O": [[10.308, 0.594, 10.239], [6.961, 9.395, 6.514], [10.351, 9.107, 8.416], [4.93, 10.383, 7.617], [1.796, 6.87, 10.049], [1.173, 7.328, 5.88], [7.37, 6.359, 2.192], [4.189, 7.443, 6.225], [0.62, 9.122, 1.237], [5.555, 0.688, 2.427], [6.902, 1.358, 6.641], [6.812, 8.86, 1.337], [4.123, 2.549, 10.476], [0.508, 9.59, 4.258], [2.329, 9.512, 7.069], [1.758, 1.695, 4.425], [9.855, 3.474, 0.493], [0.307, 0.344, 6.291], [10.136, 2.547, 5.234], [9.578, 8.064, 5.807], [6.683, 9.186, 4.026], [3.256, 5.091, 8.006], [7.892, 0.771, 1.084], [2.362, 4.798, 4.503], [0.294, 5.022, 6.468], [7.935, 3.631, 8.238], [10.491, 6.223, 3.651], [1.904, 7.393, 2.725], [0.018, 1.195, 2.24], [7.614, 3.439, 5.343], [3.669, 0.13, 5.145], [6.436, 6.695, 4.559], [4.991, 7.196, 0.94], [1.601, 3.877, 9.474], [9.176, 8.83, 10.642], [6.052, 4.243, 2.904], [5.869, 5.093, 9.297], [5.082, 4.771, 5.829], [7.406, 6.805, 10.49], [8.581, 0.559, 8.101], [6.275, 1.146, 9.688], [8.659, 5.86, 5.466], [10.013, 6.763, 1.084], [9.074, 3.958, 2.899], [1.598, 4.686, 1.49], [6.896, 6.708, 7.446], [8.628, 0.935, 3.702], [7.277, 9.525, 9.167], [4.183, 6.153, 3.132], [1.651, 2.077, 0.326], [4.622, 2.456, 4.633], [1.854, 9.626, 9.951], [10.12, 6.368, 8.938], [4.001, 4.817, 0.669], [2.716, 1.033, 8.484], [4.569, 7.779, 8.891], [10.498, 2.722, 7.892], [3.092, 0.267, 1.667], [8.927, 8.677, 2.639], [4.153, 8.701, 3.79], [2.474, 2.783, 6.681], [3.462, 2.906, 2.462], [7.069, 3.637, 0.487], [4.614, 9.826, 10.482], [5.058, 2.863, 7.905]], "Sn": [[4.217, 4.289, 3.82], [5.848, 2.929, 6.077], [1.26, 0.163, 0.745], [4.912, 6.132, 7.556], [6.388, 3.097, 9.435], [0.384, 9.083, 6.56], [1.146, 3.551, 5.438], [8.966, 2.191, 1.855], [0.125, 2.483, 9.784], [7.628, 7.692, 5.821], [4.991, 0.851, 0.505], [5.995, 5.288, 0.881], [5.669, 7.705, 2.927], [0.218, 8.076, 10.139], [7.542, 10.304, 2.653], [6.031, 8.355, 10.191], [3.465, 9.647, 8.782], [3.685, 1.104, 3.397], [10.637, 0.773, 4.229], [7.571, 5.009, 4.005], [10.485, 5.031, 1.901], [3.21, 3.042, 8.585], [8.812, 2.249, 6.913], [0.087, 8.165, 2.887], [2.333, 0.763, 6.492]]}}, "run_times": ["melt and quench on the learned potential PET-MAD-S 1.6 (with VASP's single points, to correct its pressure), 6 runs (97 to 100 atoms): 3,211 to 4,502 s each on 16 vCPUs (AMD EPYC).", "r²SCAN+rVV10 relaxation in VASP, 6 runs (97 to 100 atoms): 504 to 2,199 s each on 16 vCPUs (AMD EPYC, Intel Xeon).", "r²SCAN response to a field in VASP, 4 runs (100 atoms): 1,885 to 2,504 s each on 16 vCPUs (AMD EPYC).", "r²SCAN+rVV10 force constants in VASP, 4 runs (100 atoms): 647 to 1,029 s each on 16 vCPUs (AMD EPYC, Intel Xeon).", "r²SCAN+rVV10 elastic constants in VASP, 6 runs (97 to 100 atoms): 1,215 to 2,056 s each on 16 vCPUs (AMD EPYC, Intel Xeon).", "HSE06 levels in VASP, 4 runs (100 atoms): 299 to 450 s each on 16 vCPUs (AMD EPYC, Intel Xeon).", "r²SCAN optical spectrum in VASP, 4 runs (100 atoms): 1,248 to 2,234 s each on 16 vCPUs (AMD EPYC, Intel Xeon)."]}